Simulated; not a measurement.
{"formula": "EuF2", "space_group": "Fm-3m", "property": "surface energy and work function", "of": {"face": "(1 0 0)", "termination": "half a plane of Eu, with 2 F at 1.45 Å beneath it as cut"}, "method": {"name": "r²SCAN on a slab", "program": "dft", "known_error": "In our r²SCAN tests on four faces of Fe and Ni, work functions were 0.25 to 1.0 eV too low, and Fe's mean surface energy matched measurement; other magnets' are untested."}, "notes": ["The slab was started in the crystal's magnetic order, and no other was tried at the face.", "The surface stress is rough: in our test on one face of a metal, it went from 0.8 to 1.9 N/m with the mesh and the thickness.", "The moments are sizes, for each element's outermost atoms, however deep those lie. Each is within a sphere whose radius is about 0.4 of its atom's shortest bond, so a change in that bond at the face changes the value by that alone.", "The cut leaves half of one plane on each side, and a face that ends in a whole plane can have very different values.", "The cut breaks 23.7 Eu–F (2.51 Å) bonds per nm², for the two new faces together.", "The slab is bare and stoichiometric. A learned potential (PET-OMat) chose its cut and starting positions, from which r²SCAN relaxed it. A reconstruction may have been missed, and no other thickness was tried.", "The remaining notes are on the crystal's structure and ground state.", "r²SCAN can make the volume of a compound of divalent Eu 5% too small.", "Going by its formulas, the lowest mixture of competing phases holds more trivalent Eu than the crystal does. r²SCAN binds that ion too weakly, and so puts the crystal too low against that mixture, by up to about 60 meV per atom.", "r²SCAN puts europium's filled 4f states too high, so the real gap may be much wider than r²SCAN's.", "r²SCAN can choose the wrong magnetic order, or give one to a crystal that really has none."], "caution": "Some of these results are doubtful; see the notes after them.", "structure": {"cell": {"a": 5.807}, "sites": [["Eu", "4a", 0, 0, 0], ["F", "8c", 0.25, 0.25, 0.25]], "relaxed_in": "r²SCAN", "starting_structure": "a measured one from the Crystallography Open Database", "slab": {"atoms": 24, "thickness_A": 11.6, "surface_cell": {"a": 5.81, "b": 5.81, "gamma": 90.0}}}, "values": {"surface_energy_J_per_m2": 0.86, "work_function_eV": 2.57, "tensile_surface_stress_averaged_over_directions_N_per_m": 0.2, "outer_atoms_move_out_from_slab_middle_A": {"Eu": -0.28}, "moment_within_spheres_of_topmost_atoms_μB": {"Eu": 6.7}, "their_moment_within_spheres_in_the_crystal_μB": {"Eu": 6.78}}, "ground_state": {"method": "r²SCAN", "program": "dft", "energy_above_hull_meV_per_atom": 0, "magnetic_order": "ferromagnetic", "kind_of_order_is_decided_in_this_method": false}, "notes_on_the_results": {"notes": ["Those differ slightly, which adds to the error of any difference between the runs, and can by itself fail a check.", "The remaining notes are on the crystal's structure and ground state.", "The magnetic order is undecided, since the lowest states are too close to rank with confidence.", "The gap depends on the order: in r²SCAN and on the same k-points, another state, with opposed spins and no net moment, has a gap of 0.30 eV."]}, "run_times": {"this_property": ["The learned potential PET-OMat, first guess at the structure, which DFT may not use (3 atoms): 13 s on 4 vCPUs (AMD EPYC).", "The learned potential PET-OMat, screening and relaxations of candidate slabs, 3 runs (at most 96 atoms): from 19 s (1 face) to 64 s (7 faces) on 16 vCPUs (AMD EPYC), summing to 1.7 min.", "r²SCAN relaxation in a fixed cell, 4 runs (spin-polarised, cell with vacuum): from 22 s (12 atoms, 81 k-points, 5 steps) to 3.7 min (30 atoms, 36 k-points, 4 steps) on 16 vCPUs (Intel Xeon), summing to 5.6 min.", "r²SCAN single point, 4 runs (spin-polarised): from 35 s (12 atoms, 196 k-points, cell with vacuum) to 75 s (6 atoms, 2,240 k-points) on 16 vCPUs (Intel Xeon), summing to 4.0 min.", "r²SCAN single point, 2 runs (3 atoms, spin-polarised): 45 s (3,920 k-points) and 2.9 min (4,480 k-points) on 4 vCPUs (Intel Xeon).", "r²SCAN single point with band energies (12 atoms, 196 k-points, bands at 16 k-points, spin-polarised, cell with vacuum): 41 s on 16 vCPUs (Intel Xeon).", "r²SCAN single point, 2 runs (spin-polarised, cell with vacuum): 2.5 min (15 atoms, 140 k-points) and 12 min (30 atoms, 70 k-points) on 16 vCPUs (Intel Xeon).", "Together these used 7.4 vCPU-hours.", "These runs were for 4 cuts of its faces together."]}}